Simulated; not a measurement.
{"formula": "C16H11NO2", "space_group": "P-1", "property": "effective masses", "method": {"name": "r²SCAN+rVV10 without spin–orbit coupling or phonons, as the bare bands' conductivity masses, averaged over each edge's carriers at 300 K", "program": "The DFT code and BoltzTraP2 26.3.1"}, "notes": ["A carrier's mass is the harmonic mean over directions.", "The distance to the next band is the least at one k-point, among the states within 0.1 eV of the edge.", "A density-of-states mass gives the effective density of states at 300 K, and can lie under the conductivity mass where a band isn't parabolic.", "Coordinates of k are in the reciprocal axes of the conventional cell.", "The remaining notes are on the crystal's structure and ground state.", "In a crystal of molecules, the gap in r²SCAN+rVV10 was typically 35 to 45% narrower than by G₀W₀ in our tests."], "values": {"electron_mass_mₑ": 3.5, "electron_masses_by_direction_mₑ": {"at 7° from [111]": 2.2, "at 19° from [1−10]": 4.5, "at 4° from [11−1]": 5.2}, "electron_density_of_states_mass_mₑ": 3.1, "effective_density_of_conduction_states_at_300_K_per_cm3": 1.4e+20, "conduction_bottom_at": "zone-boundary point k = (0.5, 0, 0)", "distance_to_the_next_conduction_band_eV": 0.2, "hole_mass_mₑ": 3.8, "hole_masses_by_direction_mₑ": {"at 3° from a": 1.9, "at 6° from c": 4.4, "at 2° from the normal to the ac plane": 20}, "hole_density_of_states_mass_mₑ": 3.8, "effective_density_of_valence_states_at_300_K_per_cm3": 1.8e+20, "valence_top_at": "Γ", "distance_to_the_next_valence_band_eV": 0.05}, "structure": {"cell": {"a": 6.995, "b": 9.397, "c": 9.173, "alpha": 105.44, "beta": 92.91, "gamma": 103.96}, "sites": [["C", "2i", 0.003, 0.133, 0.3508], ["C", "2i", 0.0465, 0.1369, 0.8016], ["C", "2i", 0.0726, 0.7366, 0.6098], ["C", "2i", 0.1135, 0.0009, 0.7638], ["C", "2i", 0.1238, 0.8598, 0.2783], ["C", "2i", 0.1511, 0.2758, 0.9242], ["C", "2i", 0.1842, 0.1257, 0.4249], ["C", "2i", 0.1899, 0.4202, 0.8998], ["C", "2i", 0.2041, 0.2701, 0.0711], ["C", "2i", 0.2371, 0.9896, 0.3899], ["C", "2i", 0.2528, 0.7372, 0.6773], ["C", "2i", 0.2804, 0.5485, 0.0194], ["C", "2i", 0.2991, 0.9976, 0.8296], ["C", "2i", 0.2933, 0.4044, 0.1845], ["C", "2i", 0.3208, 0.2599, 0.5399], ["C", "2i", 0.3672, 0.8692, 0.7879], ["H", "2i", 0.0139, 0.3642, 0.4767], ["H", "2i", 0.1542, 0.4325, 0.7883], ["H", "2i", 0.171, 0.1619, 0.0977], ["H", "2i", 0.1733, 0.7562, 0.2531], ["H", "2i", 0.308, 0.6364, 0.6426], ["H", "2i", 0.3128, 0.6618, 1.0027], ["H", "2i", 0.3351, 0.4044, 0.3002], ["H", "2i", 0.3706, 0.9821, 0.448], ["H", "2i", 0.3921, 0.1008, 0.9096], ["H", "2i", 0.5125, 0.8712, 0.8369], ["H", "2i", 0.4664, 0.6821, 0.294], ["O", "2i", 0.3209, 0.3932, 0.5538], ["O", "2i", 0.4461, 0.2216, 0.6257], ["N", "2i", 0.3323, 0.5418, 0.1592]], "relaxed_in": "r²SCAN+rVV10", "starting_structure": "a measured one from the Crystallography Open Database"}, "ground_state": {"method": "r²SCAN+rVV10", "program": "dft", "energy_above_hull_meV_per_atom": 186, "magnetic_order": "none"}, "notes_on_the_results": {"notes": ["The remaining notes are on the crystal's structure and ground state.", "Its volume ends 7% smaller than in the measured structure from which it began. The calculation leaves out thermal and zero-point expansion."], "on_the_method": {"known_error": "We have no test on crystals of molecules or on bands as narrow as its electrons' and holes', whose masses depend strongly on the functional, and whose real carriers often hop as small polarons."}}, "run_times": {"this_property": ["r²SCAN+rVV10 single point with band energies, 5 runs (60 atoms, 24 k-points): from 28 s (bands at 114 k-points) to 87 s (bands at 298 k-points) on 16 vCPUs, summing to 4.3 min.", "BoltzTraP2, band interpolation and Boltzmann transport (60 atoms, 4 bands, 422 irreducible k-points): 4 s on 4 vCPUs (AMD EPYC).", "Together these used 69 vCPU-minutes."]}}